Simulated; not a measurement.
{"formula": "Ta3Zn4", "space_group": "I4/mmm", "property": "Bader charges", "method": {"name": "r²SCAN, with Bader's analysis of the density", "program": "our DFT code", "known_error": "In our tests on over 100 crystals, our DFT code's and VASP's mean charges of an element differed by 0.01 e in the median, and by about 0.3 e at most, in perchlorates, where our DFT code's match a calculation with all the electrons."}, "notes": ["Sites are numbered by element in the order of the structure's list, and are given only where an element's atoms differ by 0.05 e or more.", "A Bader charge is not an oxidation state: in a salt it's usually smaller, and in an alloy it also counts how the atoms share the space.", "Our own script averages the atoms' charges, and gives any maximum of the density on a bond between two like atoms of a non-metal or metalloid to those atoms.", "Electrons between the atoms, as in an electride, count as an atom's unless the density has a maximum there.", "The values leave out spin–orbit coupling."], "values": {"mean_charges_e": {"Ta": 0.38, "Zn": -0.28}, "charges_of_unlike_sites_e": {"Ta1": 0.54, "Ta2": 0.3}, "mean_basin_volumes_Å3": {"Ta": 17.2, "Zn": 14.3}}, "structure": {"cell": {"a": 2.82, "c": 27.36}, "sites": [["Ta", "2a", 0, 0, 0], ["Ta", "4e", 0, 0, 0.2933], ["Zn", "4e", 0, 0, 0.1344], ["Zn", "4e", 0, 0, 0.4277]], "relaxed_in": "r²SCAN", "starting_structure": "a calculated one from the Alexandria database"}, "ground_state": {"method": "r²SCAN", "program": "our DFT code", "energy_above_hull_meV_per_atom": 119, "magnetic_order": "none"}, "run_times": {"this_property": ["Our DFT code, r²SCAN single point with Bader charges (7 atoms, 784 k-points): 48 s on 4 vCPUs (Intel Xeon)."]}}